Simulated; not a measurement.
{"formula": "LaRhIn5", "space_group": "P4/mmm", "property": "phonon spectrum", "method": {"name": "harmonic phonons by finite displacements in r²SCAN", "program": "The DFT code for the forces and phonopy 4.13 for the interpolation, with our own scripts for the force constants and sums", "known_error": "In our tests on crystals that r²SCAN makes metals without moments, the entropy at 298 K was typically 2% from the measured one and at worst 13% too low (13 crystals), the highest optical frequency at Γ, without any longitudinal shift, typically 4% and at worst 14% (14), and the zone's boundary wasn't tested."}, "notes": ["The force constants are from frozen waves at 7 distinct wavevectors, on a superlattice that is at least 13 Å across.", "The electrons are smeared by 0.15 eV, which weakens any anomaly that comes from the Fermi surface.", "The sums over the modes are given whether or not the crystal survives to each temperature, and leave out anharmonicity, thermal expansion and the electrons' part.", "The k-points can move a metal's low modes far: in our tests a denser mesh raised one by half in one metal, and made a large imaginary one real in another.", "An instability that the Fermi surface causes between the calculated wavevectors could be missed, as could a weak one to a uniform strain.", "The Debye temperature is that of a Debye spectrum with the same mean frequency, and can lie far from the usual one, which rests on the sound waves.", "The dispersion's lines are in the reciprocal axes of the conventional cell, and run from Γ up to the wave that doubles the primitive cell. A point with * is interpolated, which is least sure for the lowest branches, and can make a real mode imaginary."], "structure": {"cell": {"a": 4.704, "c": 7.646}, "sites": [["La", "1a", 0, 0, 0], ["Rh", "1b", 0, 0, 0.5], ["In", "1c", 0.5, 0.5, 0], ["In", "4i", 0, 0.5, 0.3084]], "relaxed_in": "r²SCAN", "starting_structure": "a calculated one from the Materials Project"}, "values": {"has_imaginary_modes": false, "highest_frequency_cm-1": 182, "optical_frequencies_at_gamma_cm-1": [64, 64, 77, 78, 78, 84, 95, 95, 127, 130, 130, 143, 143, 148, 149, 164, 179, 179], "frequencies_at_zone_boundary_cm-1": {"M": [34, 44, 50, 69, 81, 81, 93, 93, 99, 104, 108, 113, 124, 124, 126, 148, 148, 158, 177, 177, 181], "A": [37, 39, 57, 73, 73, 86, 87, 87, 95, 99, 103, 105, 115, 128, 128, 152, 152, 172, 173, 173, 176], "Z": [43, 43, 45, 45, 68, 74, 78, 78, 88, 101, 103, 103, 119, 119, 146, 154, 158, 158, 172, 175, 175], "X": [53, 58, 59, 70, 75, 78, 81, 82, 96, 105, 107, 112, 126, 126, 136, 138, 143, 157, 162, 175, 175], "R": [58, 64, 70, 73, 74, 81, 83, 90, 95, 98, 104, 105, 112, 131, 132, 149, 155, 159, 160, 172, 173]}, "dispersion_cm-1": {"(ζ, 0, 0)": {"ζ = 0": [0, 0, 0, 64, 64, 77, 78, 78, 84, 95, 95, 127, 130, 130, 143, 143, 148, 149, 164, 179, 179], "ζ = 1/8*": [19, 22, 35, 62, 65, 78, 80, 82, 85, 93, 98, 114, 129, 137, 139, 141, 150, 152, 165, 178, 179], "ζ = 1/4*": [36, 40, 59, 64, 67, 77, 86, 87, 89, 91, 101, 107, 128, 128, 135, 141, 153, 155, 164, 175, 177], "ζ = 3/8*": [48, 52, 59, 69, 75, 78, 80, 90, 94, 97, 100, 118, 122, 126, 129, 139, 151, 159, 160, 175, 176], "ζ = 1/2": [53, 58, 59, 70, 75, 78, 81, 82, 96, 105, 107, 112, 126, 126, 136, 138, 143, 157, 162, 175, 175]}, "(ζ, ζ, 0)": {"ζ = 0": [0, 0, 0, 64, 64, 77, 78, 78, 84, 95, 95, 127, 130, 130, 143, 143, 148, 149, 164, 179, 179], "ζ = 1/8*": [27, 30, 49, 60, 64, 79, 80, 85, 88, 95, 97, 110, 126, 134, 135, 142, 152, 155, 165, 176, 179], "ζ = 1/4*": [48, 49, 52, 66, 78, 84, 84, 88, 96, 98, 101, 111, 118, 118, 128, 138, 158, 165, 166, 171, 178], "ζ = 3/8*": [40, 50, 52, 71, 80, 86, 89, 91, 97, 102, 107, 111, 118, 125, 131, 133, 151, 165, 174, 176, 177], "ζ = 1/2": [34, 44, 50, 69, 81, 81, 93, 93, 99, 104, 108, 113, 124, 124, 126, 148, 148, 158, 177, 177, 181]}, "(0, 0, ζ)": {"ζ = 0": [0, 0, 0, 64, 64, 77, 78, 78, 84, 95, 95, 127, 130, 130, 143, 143, 148, 149, 164, 179, 179], "ζ = 1/8*": [13, 13, 22, 62, 62, 76, 78, 78, 84, 96, 96, 124, 128, 128, 146, 146, 148, 149, 166, 179, 179], "ζ = 1/4*": [25, 25, 42, 58, 58, 76, 78, 78, 86, 99, 99, 117, 124, 124, 147, 151, 151, 151, 168, 178, 178], "ζ = 3/8*": [35, 35, 52, 52, 59, 75, 78, 78, 88, 102, 102, 107, 121, 121, 146, 153, 156, 156, 171, 176, 176], "ζ = 1/2": [43, 43, 45, 45, 68, 74, 78, 78, 88, 101, 103, 103, 119, 119, 146, 154, 158, 158, 172, 175, 175]}}, "density_of_states": {"bin_width_cm-1": 10, "percent_of_modes": [0, 0, 0, 1, 4, 8, 6, 8, 11, 9, 7, 6, 6, 6, 5, 6, 6, 10, 1]}, "mean_frequency_cm-1": 110, "mean_frequency_by_element_cm-1": {"La": 120, "Rh": 136, "In": 102}, "debye_temperature_of_the_mean_frequency_K": 210, "widest_gap_cm-1": 0, "zero_point_energy_meV_per_atom": 20.4, "vibrational_free_energy_meV_per_atom": {"50 K": 19, "100 K": 13, "200 K": -15, "298 K": -54, "600 K": -219, "1000 K": -498}, "vibrational_entropy_J_per_K_mol_atoms": {"50 K": 6.8, "100 K": 18.2, "200 K": 33.6, "298 K": 43.1, "600 K": 60.3, "1000 K": 73.0}, "isochoric_heat_capacity_J_per_K_mol_atoms": {"50 K": 12.2, "100 K": 20.1, "200 K": 23.5, "298 K": 24.3, "600 K": 24.8, "1000 K": 24.9}, "isochoric_specific_heat_at_298_K_J_per_g_K": 0.208, "mean_on_site_force_constant_N_per_m": {"La": 126, "Rh": 122, "In": 81}, "rms_displacement_along_one_axis_at_298_K_Å": {"La": 0.075, "Rh": 0.082, "In": 0.101}, "rms_displacement_along_one_axis_at_0_K_Å": {"La": 0.034, "Rh": 0.037, "In": 0.041}, "rms_displacement_by_axis_at_298_K_Å": {"La": {"c": 0.077, "perpendicular to c": 0.074}, "Rh": {"c": 0.087, "perpendicular to c": 0.079}, "In": {"c": 0.097, "perpendicular to c": 0.103}}}, "measured": ["Measured: Debye temperature 245 K (calorimetric, specific heat)."], "ground_state": {"method": "r²SCAN", "program": "dft", "energy_above_hull_meV_per_atom": 0, "magnetic_order": "none"}, "notes_on_the_results": {"notes": ["The zone's boundary is listed only where a wave doubles the cell. The softest mode there has 100% of its kinetic energy on In, and moves the atoms mostly perpendicular to c. In moves furthest.", "The spectrum has no gap wider than 6 cm⁻¹."]}, "run_times": {"this_property": ["r²SCAN single point (7 atoms, 512 k-points): 15 s on 4 vCPUs (AMD EPYC).", "r²SCAN single point, 30 runs: from 13 s (7 atoms, 512 k-points) to 1.8 min (28 atoms, 128 k-points) on 16 vCPUs (AMD EPYC), summing to 22 min.", "phonopy, phonon spectrum and thermal properties from given force constants (7 atoms): 2 s on 4 vCPUs (AMD EPYC).", "phonopy, phonon density of states from given force constants (7 atoms): 1 s on 4 vCPUs (AMD EPYC).", "phonopy, phonon dispersion from given force constants (7 atoms): 2 s on 4 vCPUs (AMD EPYC).", "Together these used 5.9 vCPU-hours."]}}